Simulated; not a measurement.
{"formula": "AgPH2S4", "space_group": "P1", "property": "Bader charges", "method": {"name": "r²SCAN, with Bader's analysis of the density", "program": "our DFT code", "known_error": "In our tests on over 100 crystals, our DFT code's and VASP's mean charges of an element differed by 0.01 e in the median, and by about 0.3 e at most, in perchlorates, where our DFT code's match a calculation with all the electrons."}, "notes": ["Sites are numbered by element in the order of the structure's list, and are given only where an element's atoms differ by 0.05 e or more.", "A Bader charge is not an oxidation state: in a salt it's usually smaller, and in an alloy it also counts how the atoms share the space.", "Our own script averages the atoms' charges, and gives any maximum of the density on a bond between two like atoms of a non-metal or metalloid to those atoms.", "The remaining notes are on the crystal's structure and ground state.", "r²SCAN puts Cu's and Ag's filled d levels too high, so such a compound's gap is typically 0.6 to 1.1 eV too narrow, and can close."], "caution": "The crystal's structure or ground state is in some doubt; see the notes after the results.", "structure": {"cell": {"a": 6.367, "b": 5.809, "c": 5.716, "alpha": 91.73, "beta": 64.24, "gamma": 63.61}, "sites": [["Ag", "1a", 0, 0, 0], ["P", "1a", 0.5109, 0.2347, 0.7853], ["H", "1a", 0.1405, 0.4556, 0.6301], ["H", "1a", 0.5981, 0.8411, 0.434], ["S", "1a", 0.3064, 0.5388, 0.6352], ["S", "1a", 0.2681, 0.17, 0.0988], ["S", "1a", 0.7855, 0.8835, 0.4465], ["S", "1a", 0.7437, 0.3512, 0.8295]], "relaxed_in": "r²SCAN", "starting_structure": "a calculated one from the Alexandria database"}, "values": {"mean_charges_e": {"Ag": 0.46, "P": 1.74, "H": 0.05, "S": -0.57}, "charges_of_unlike_sites_e": {"S1": -0.31, "S2": -0.86, "S3": -0.26, "S4": -0.86}, "mean_basin_volumes_Å3": {"Ag": 23.0, "P": 10.1, "H": 6.8, "S": 29.2}}, "ground_state": {"method": "r²SCAN", "program": "our DFT code", "energy_above_hull_meV_per_atom": 17, "magnetic_order": "none"}, "notes_on_the_results": {"notes": ["The remaining notes are on the crystal's structure and ground state.", "The crystal's relaxation moved far from the starting structure."]}, "run_times": {"this_property": ["Our DFT code, r²SCAN single point with Bader charges (8 atoms, 294 k-points): 10 s on 16 vCPUs (Intel Xeon)."]}}